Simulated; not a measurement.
{"formula": "Sc4RuRh2", "space_group": "R-3m", "property": "optical response and colour of a metal", "method": {"name": "r²SCAN", "program": "dft", "known_error": "In our tests on 21 metals, its reflectance near 633 nm missed the measured one by 4 percentage points in the median, but by 19 to 28 in copper, TiN and AuAl₂, and in an earlier test by 38 in VN."}, "notes": ["The spectrum is that of independent particles, without local fields or spin–orbit coupling. The free electrons' damping isn't calculated, but taken as 0.1 eV. The transitions between bands are smeared by 0.1 eV, and their lifetimes, which would smooth peaks and dips, are left out.", "A reflectance is a flat surface's at normal incidence, and the colour is that of its mirror reflection in daylight. They and ε are means over polarisations. The film is free-standing and has that mean ε, and the sunlight is AM1.5G. The sphere is far smaller than the wavelength, and a value for a range is a mean over photon energy.", "The lowest plasmon is taken as the first energy at which ε₁ rises through zero with an ε₂ under 2, or under 5 if that zero is sharp. The strongest peak of energy loss can lie far higher. Over 8 eV ε₁ often grazes zero, so the plasmon can be many eV wide, and another zero could have counted. Its energy hasn't been tested against measurement."], "structure": {"cell": {"a": 4.536, "c": 21.867}, "sites": [["Sc", "6c", 0, 0, 0.1252], ["Sc", "6c", 0, 0, 0.3761], ["Ru", "3a", 0, 0, 0], ["Rh", "6c", 0, 0, 0.2512]], "relaxed_in": "r²SCAN", "starting_structure": "a calculated one from the Alexandria database"}, "values": {"unscreened_plasma_energy_of_free_electrons_eV": 2.8, "least_unscreened_plasma_energy_over_polarisations_eV": 2.74, "polarisation_of_plasmon_and_onset": "none, as they are those of the mean ε", "lowest_plasmon_eV": 10.87, "interband_onset_eV": null, "reflectance_percent": {"450 nm": 43, "550 nm": 41, "633 nm": 53, "650 nm": 56}, "permittivity_at_633_nm": {"ε1": -3.6, "ε2": 13}, "interband_ε2": {"0.5 eV": 83, "0.75 eV": 63, "1 eV": 46, "1.25 eV": 25, "1.5 eV": 21, "2 eV": 12, "3 eV": 12, "5 eV": 12}, "plasmonic_quality_−ε1/ε2_at_633_nm": 0.28, "colour_CIELAB": {"L*": 72, "a*": 8, "b*": 2, "C*": 9}, "sunlight_absorbed_by_an_opaque_piece_percent": 43, "daylight_through_a_10_nm_film_percent": 37, "width_of_hyperbolic_range_eV": 0.0, "absorption_of_a_small_sphere_in_water_um2_per_um3": {"400 to 700 nm": 17, "700 to 1350 nm": 5.8}, "mean_interband_ε2_from_800_to_2500_nm": 45}, "ground_state": {"method": "r²SCAN", "program": "dft", "energy_above_hull_meV_per_atom": 83, "magnetic_order": "none"}, "notes_on_the_results": {"notes": ["The free electrons' plasma energy is 2.80 eV (2.7 across c and 2.9 along c). The mean ε₁ first rises through zero at 2.18 eV, but with an ε₂ of 11 that is too damped to count as a plasmon. The lowest zero that is sharp, or has little loss, is the plasmon at 10.87 eV.", "Up to 8 eV, the mean ε₂ of the transitions between bands has a local peak of 18 at 3.9 eV. It is already over 1 at 0.3 eV, the lowest energy that is looked at, so no onset is given. A clear window, in which it stays under 1 just above the plasmon, is looked for only where the plasmon lies under 5 eV.", "Between 0.5 and 5 eV, a small sphere of it in water absorbs with its most prominent peak at 2.20 eV, where its cross-section for each volume is 19 μm² per μm³ and ε is 0.91 + 9.8i for the polarisation that absorbs most. By 5 eV that cross-section has risen further, to 46. The sphere's plasmon needs ε₁ near −3.5 and a small ε₂.", "From 0.57 eV to 0.80 eV, ε₁ is negative for one polarisation and positive for another, and that is the widest of several such stretches. But to count as hyperbolic it has to be larger in size than ε₂ in both, and no such range is 0.05 eV wide. Within that stretch it comes nearest at 0.68 eV, where ε is 4.7 + 68i across c and −39 + 71i along c."]}, "run_times": {"this_property": ["r²SCAN single point with independent-particle optics (7 atoms, 500 k-points, 123 bands, k·p interpolation between the k-points): 57 s on 4 vCPUs (AMD EPYC)."]}}